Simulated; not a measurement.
{"formula": "CaMn2O4", "space_group": "Pbcm", "property": "relaxed structure and ground state", "method": {"name": "revPBE+D3", "program": "dft", "in_general": "The crystal is relaxed with density functional theory in a plane-wave PAW code, using revPBE+D3, with spin. That is revPBE, a GGA functional, with the D3(BJ) correction for dispersion forces. DFT starts from a learned potential's guess (PET-MAD or PET-OMat) where that lies near the starting structure, and from the starting structure too where the guess goes far. A few collinear magnetic orders are tried wherever a moment survives, and the relaxation keeps the starting symmetry unless such an order lowers it. All this is at 0 K, for perfectly ordered crystals, without zero-point energy, spin–orbit coupling or a Hubbard U."}, "values": {"volume_Å3_per_atom": 10.95, "density_g_per_cm3": 4.63, "formation_energy_eV_per_atom": -2.112, "band_gap_eV": 1.55, "least_direct_gap_eV": 1.55, "magnetic_order": "antiferromagnetic", "net_spin_moment_μB_per_formula_unit": 0.0, "largest_atomic_spin_moment_μB": 3.04}, "structure": {"cell": {"a": 3.185, "b": 9.934, "c": 9.692}, "sites": [["Ca", "4d", 0.1777, 0.1473, 0.25], ["Mn", "8e", 0.3054, 0.6141, 0.5678], ["O", "4c", 0.0866, 0.25, 0], ["O", "4d", 0.3112, 0.817, 0.25], ["O", "8e", 0.3071, 0.5281, 0.1081]], "relaxed_in": "revPBE+D3", "starting_structure": "a measured one from the Crystallography Open Database", "before_relaxation": {"space_group": "Pbcm", "cell": {"a": 3.149, "b": 9.98, "c": 9.66}, "sites": [["Ca", "4d", 0.185, 0.15, 0.25], ["Mn", "8e", 0.292, 0.613, 0.567], ["O", "4c", 0.099, 0.25, 0], ["O", "4d", 0.31, 0.814, 0.25], ["O", "8e", 0.295, 0.5263, 0.1085]]}}, "measured": ["Measured at 280 K: a = 3.149 Å, b = 9.980 Å and c = 9.660 Å (Zouari et al., Journal of Alloys and Compounds, 2003; COD 9012372). The relaxed volume is 1.0% larger. In the measured cell, the relaxed fractional coordinates put every atom within 0.05 Å of its measured place."], "notes_on_the_results": {"notes": ["Relaxed CaMn₂O₄: space group Pbcm, 28 atoms in the primitive cell, 10.95 Å³ per atom, 4.63 g/cm³", "Neighbours: Ca has 8 O at 2.29 to 2.64 Å [1 more O at 3.31 Å]. Mn has 6 O (4 at 1.89 to 1.95 and 2 at 2.44 to 2.45 Å) [MnO₆ octahedron, uneven bonds, angles 81 to 94°]. O1 has 4 Mn (2 at 1.95 and 2 at 2.45 Å, the nearest two 101° apart) and 2 Ca at 2.64 Å. O2 has 2 Mn at 1.89 Å (138° apart) and 2 Ca at 2.29 and 2.34 Å. O3 has 3 Mn (1 at 1.91, 1 at 1.92 and 1 at 2.44 Å, the nearest two 99° apart) and 2 Ca at 2.38 and 2.45 Å. The shortest Mn–Mn distance is 2.90 Å, Ca–Mn 3.17 Å and Ca–Ca 3.18 Å.", "Formation energy: −2.112 eV per atom, from fcc Ca (space group Fm-3m), antiferromagnetic γ-Mn (space group I4/mmm, not its usual form) and O₂ molecules.", "Magnetism: antiferromagnetic, with no net moment. Spins are opposed in all of the Mn–Mn pairs at 2.90 Å and in all at 3.00 Å. The pairs that O bridges at over 140° are Mn–O–Mn at 4.38 Å (168°), all parallel. The moments within atomic spheres, whose radii are about 0.4 of each atom's shortest bond and so grow with it, are Mn ±3.04 μB.", "This is the lowest state found from 38 collinear starts. On the structure relaxed from parallel spins, rougher runs with fewer k-points give the states these energies in meV per Mn, by the share of Mn–Mn pairs that are opposed: this order (all at 2.91 Å, all at 3.09 Å, all at 3.18 Å, none at 3.22 Å, all at 3.51 Å and none at 4.44 Å), −96; none at 2.91 Å, all at 3.09 Å, all at 3.18 Å, all at 3.22 Å, all at 3.51 Å and none at 4.44 Å, −75; all at 2.91 Å, all at 3.09 Å, all at 3.18 Å, none at 3.22 Å, none at 3.51 Å and none at 4.44 Å, −74; all at 2.91 Å, none at 3.09 Å, none at 3.18 Å, all at 3.22 Å, all at 3.51 Å and none at 4.44 Å, −71; all at 2.91 Å, all at 3.09 Å, none at 3.18 Å, all at 3.22 Å, all at 3.51 Å and all at 4.44 Å, −63; parallel, 0. With each relaxed and with the full k-points, this state lies 107 meV per Mn below parallel spins. The list leaves out further states, from −63 up.", "Band gap (revPBE+D3): 1.55 eV, direct. That is in the zone of the magnetic cell, which is twice as large as the crystal's primitive cell and folds its bands."]}, "run_times": {"this_calculation": ["The learned potential PET-OMat, first guess at the structure, which DFT may not use (28 atoms): 10 s on 4 vCPUs (AMD EPYC).", "revPBE+D3 single point, 16 runs (28 atoms, spin-polarised): from 16 s (32 k-points) to 93 s (40 k-points, light settings) on 4 vCPUs, summing to 14 min.", "revPBE+D3 single point, 29 runs (spin-polarised): from 11 s (56 atoms, 24 k-points, light settings) to 64 s (28 atoms, 126 k-points) on 16 vCPUs, summing to 12 min.", "revPBE+D3 relaxation, 4 runs (spin-polarised): from 18 s (28 atoms, 32 k-points, 7 steps) to 25 s (56 atoms, 16 k-points, 6 steps) on 16 vCPUs, summing to 86 s.", "revPBE+D3 single point with band energies, 2 runs (56 atoms, 72 k-points, spin-polarised): 48 s (bands at 4 k-points) and 95 s (bands at 54 k-points) on 16 vCPUs (Intel Xeon).", "s-dftd3, D3 dispersion energies at several volumes (28 atoms): 2 s on 4 vCPUs (AMD EPYC).", "Together these used 5.3 vCPU-hours."]}}